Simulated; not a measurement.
{"material": "amorphous Si₀.₆La₀.₄O₁.₈ on monolayer MoTe₂", "family": "amorphous insulators on monolayer channels", "design": {"channel": "MoTe2", "host": "Si", "guest": "La", "share": 0.4, "nitrogen": 0}, "what": "one periodic stack of amorphous Si₀.₆La₀.₄O₁.₈ and monolayer MoTe₂, with two interfaces", "formula": "La20Mo12H8O94Si30Te24", "method": "A stack is periodic, with one perfect trigonal prismatic sheet of 12 formula units between the two faces of a film of the insulator. The film was melted and quenched alone by the learned potential PET-MAD, with every mass set to 25 u, and four hydrogens on each face, which extra anions balance (two H₂O in an oxide). Restraints kept it within 21 Å, the anions apart, and each hydrogen on an anion near its face. That potential, with D3's dispersion, laid the sheet on the film and set the stack's height. Then r²SCAN+rVV10 relaxed its atoms for up to about eight steps at Γ, and r²SCAN at one other k-point lined up the sheet and the film's middle by the potentials at their atoms. The insulator's edges are medians over 6 cells of the glass alone, which PET-MAD quenched and r²SCAN relaxed. They are from PBE0 with 1/ε∞ of exact exchange, in one snapshot of PET-MAD's zero-point and 300 K vibrations. The sheet is cut from the 2H crystal, as r²SCAN+rVV10 relaxes that. Its edges are the free sheet's in HSE06, each moved as spin–orbit coupling moves r²SCAN's. The code is our DFT code, but for the crystal, the spin–orbit shifts and the glass's ε∞, which are VASP's.", "check_against_measurements": {"summary": "This method failed its check, against 20 barriers for holes by photoemission on MoS₂ and WS₂ of one or more layers. A change of insulator was 1.31 eV off (root mean square), where 0.5 was allowed and predicting no change gives 1.28. The values were 1.0 eV off, and the worst, one each of TiO₂ and ZnO, 2.5 eV. Three changes of channel on silica were 0.95 eV off, against 0.57. Six conduction edges by internal photoemission were from 0.4 eV too low to 1.4 eV too high. These figures are from before hydrogen was tethered to the anions in the melt. The channel's gap, which the barrier for electrons subtracts, is unchecked, as are the density, the permittivity and the bonds.", "properties": {}}, "caveats": ["The barriers rest on the dipoles of the film's faces, which the potential and the assumed amount of hydrogen set, and the standard errors leave that out. The potential feels no long-range field, and nothing keeps a film unpolarised. So a stack's barriers are for the film's middle, between faces whose own can differ by 2 eV. An insulator that is grown on a sheet may meet it quite differently, and its screening of the sheet's gap isn't included.", "A stack has a gap if r²SCAN gives it over 0.3 eV at its one k-point. The others are averaged in, and the mean is unsound if they are the majority.", "By our own rule, a cell is partly crystallised if its cations' strongest Bragg peak is over half a perfect crystal's. Glassy ones have 0.15 to 0.4 of it, and some lie between.", "The hybrid's gaps of these glasses can miss those of real films by about 2 eV either way. Silica's is 9.9 eV against a measured 8.9 (Afanas'ev and Stesmans, 2000).", "The quick quench leaves defects in some films, such as molecules of water, or silicon with under four anions."], "against_photoemission": "This very pair wasn't compared. In the check's SiO₂ on multilayer MoTe₂, the insulator's conduction edge over the channel's valence edge is 0.28 eV below one group's measured value. This design may miss by another amount.", "this_stack": {"electron_barrier_ev": 3.351, "hole_barrier_ev": 2.63, "r2scan_gap_at_one_k_point_ev": 1.51}, "mean_of_all_stacks": {"electron_barrier_ev": 2.613, "hole_barrier_ev": 3.368, "percent_with_a_gap": 100.0}, "partly_crystallised": false, "strongest_bragg_peak_of_the_cations": 0.17, "closest_pair_across_without_hydrogen": {"atoms": "Te–O", "angstrom": 3.08}, "hydrogens_on_no_anion": 0, "oxygens_with_two_or_more_hydrogens": 1, "silicons_with_under_four_anions": 0, "quench_ps": 13.8, "structure_from_learned_potential": {"lattice_angstrom": [[12.271, 0.0, 0.0], [-6.135, 10.627, 0.0], [0.0, 0.0, 27.147]], "sites_fractional": [["Mo", 0.1661, 0.6568, 0.0552], ["Te", 0.8318, 0.3193, 0.9886], ["Te", 0.833, 0.3241, 0.1193], ["Mo", 0.3315, 0.99, 0.0554], ["Te", 0.0016, 0.66, 0.9895], ["Te", 0.9973, 0.6563, 0.1206], ["Mo", 0.1653, 0.1561, 0.0554], ["Te", 0.8319, 0.8233, 0.9879], ["Te", 0.8284, 0.8208, 0.1195], ["Mo", 0.3325, 0.4912, 0.0548], ["Te", 1.0, 0.1555, 0.9884], ["Te", 0.9978, 0.1551, 0.121], ["Mo", 0.4992, 0.8233, 0.0547], ["Te", 0.1661, 0.4904, 0.9885], ["Te", 0.1656, 0.4898, 0.121], ["Mo", 0.4998, 0.3238, 0.0549], ["Te", 0.1645, 0.9901, 0.9892], ["Te", 0.1643, 0.9891, 0.1215], ["Mo", 0.6641, 0.6557, 0.0534], ["Te", 0.3323, 0.3236, 0.9893], ["Te", 0.3331, 0.3241, 0.1209], ["Mo", 0.8317, 0.9897, 0.0543], ["Te", 0.4975, 0.6567, 0.9876], ["Te", 0.4996, 0.6568, 0.1205], ["Mo", 0.6644, 0.1546, 0.0549], ["Te", 0.3321, 0.8234, 0.9889], ["Te", 0.3325, 0.8238, 0.1212], ["Mo", 0.8318, 0.4902, 0.0539], ["Te", 0.4987, 0.1562, 0.9892], ["Te", 0.4991, 0.157, 0.1211], ["Mo", 0.9977, 0.8242, 0.055], ["Te", 0.6648, 0.4892, 0.9875], ["Te", 0.6666, 0.491, 0.1201], ["Mo", 0.0005, 0.3227, 0.0545], ["Te", 0.6648, 0.9885, 0.9884], ["Te", 0.6655, 0.9893, 0.1211], ["La", 0.2504, 0.3964, 0.8016], ["O", 0.9591, 0.5945, 0.6315], ["La", 0.7496, 0.0179, 0.3537], ["O", 0.5889, 0.5914, 0.5114], ["La", 0.6236, 0.2707, 0.3977], ["O", 0.8036, 0.2102, 0.4067], ["O", 0.0463, 0.8428, 0.6252], ["O", 0.2167, 0.5678, 0.4238], ["O", 0.8462, 0.6644, 0.5665], ["O", 0.7699, 0.0872, 0.6807], ["O", 0.4775, 0.7739, 0.817], ["O", 0.4734, 0.0282, 0.2415], ["O", 0.325, 0.9939, 0.5022], ["La", 0.3717, 0.6967, 0.7208], ["O", 0.8275, 0.4774, 0.8005], ["Si", 0.2357, 0.2958, 0.3626], ["O", 0.1565, 0.1911, 0.6111], ["O", 0.8206, 0.0209, 0.7656], ["O", 0.082, 0.6095, 0.3613], ["Si", 0.3569, 0.3013, 0.4556], ["Si", 0.5505, 0.9244, 0.8104], ["La", 0.0166, 0.3867, 0.3762], ["O", 0.9186, 0.1486, 0.8486], ["O", 0.935, 0.9834, 0.3134], ["Si", 0.8241, 0.0133, 0.8263], ["Si", 0.9536, 0.8761, 0.2787], ["Si", 0.4595, 0.8614, 0.349], ["O", 0.3323, 0.5197, 0.5854], ["O", 0.3239, 0.0458, 0.8796], ["O", 0.9279, 0.163, 0.6059], ["O", 0.1047, 0.9485, 0.2966], ["O", 0.3376, 0.2709, 0.3941], ["O", 0.415, 0.6663, 0.4957], ["La", 0.1871, 0.481, 0.5133], ["La", 0.7304, 0.5168, 0.4875], ["O", 0.6305, 0.3961, 0.558], ["O", 0.8301, 0.9561, 0.4183], ["La", 0.2832, 0.3653, 0.6542], ["O", 0.642, 0.8424, 0.4978], ["O", 0.3454, 0.9188, 0.657], ["O", 0.5747, 0.0291, 0.5414], ["Si", 0.783, 0.267, 0.2965], ["Si", 0.9258, 0.7051, 0.616], ["O", 0.9794, 0.3766, 0.4615], ["Si", 0.4865, 0.6425, 0.8228], ["O", 0.0718, 0.902, 0.4706], ["O", 0.3567, 0.1202, 0.7922], ["Si", 0.134, 0.7361, 0.7859], ["La", 0.0271, 0.106, 0.4599], ["O", 0.9858, 0.032, 0.5452], ["O", 0.5232, 0.1694, 0.6586], ["O", 0.8204, 0.7682, 0.4745], ["O", 0.2753, 0.2625, 0.7451], ["O", 0.3408, 0.0898, 0.5974], ["La", 0.8469, 0.5492, 0.7192], ["Si", 0.5539, 0.6999, 0.5167], ["O", 0.3016, 0.4404, 0.3474], ["O", 0.1071, 0.2604, 0.3938], ["O", 0.2225, 0.6793, 0.7732], ["O", 0.0479, 0.7334, 0.7403], ["O", 0.8437, 0.8947, 0.8388], ["O", 0.1938, 0.6758, 0.6572], ["La", 0.4424, 0.8901, 0.4806], ["O", 0.1061, 0.037, 0.3889], ["O", 0.6801, 0.9869, 0.842], ["O", 0.5325, 0.8886, 0.4011], ["Si", 0.434, 0.6496, 0.6107], ["O", 0.4588, 0.6084, 0.6641], ["O", 0.7133, 0.4824, 0.4019], ["O", 0.7328, 0.3002, 0.4796], ["O", 0.4066, 0.7659, 0.6201], ["O", 0.4638, 0.9842, 0.8252], ["O", 0.9421, 0.9084, 0.2212], ["O", 0.2131, 0.4661, 0.7158], ["O", 0.5847, 0.9508, 0.7506], ["O", 0.4963, 0.3225, 0.4661], ["O", 0.2978, 0.0867, 0.6971], ["O", 0.8325, 0.671, 0.8549], ["O", 0.6909, 0.4196, 0.6681], ["O", 0.8722, 0.4838, 0.8887], ["O", 0.4937, 0.0923, 0.436], ["Si", 0.0633, 0.5508, 0.6372], ["Si", 0.7311, 0.0686, 0.7387], ["O", 0.4091, 0.9634, 0.3372], ["O", 0.4503, 0.1834, 0.3072], ["O", 0.7496, 0.1943, 0.7644], ["O", 0.0034, 0.4674, 0.6902], ["La", 0.8601, 0.2982, 0.8304], ["O", 0.219, 0.8823, 0.8044], ["O", 0.3073, 0.2764, 0.862], ["Si", 0.8352, 0.2569, 0.4653], ["Si", 0.2136, 0.6788, 0.3913], ["Si", 0.7833, 0.7475, 0.8195], ["O", 0.4632, 0.3543, 0.6449], ["O", 0.6477, 0.7152, 0.3977], ["Si", 0.9164, 0.1299, 0.6647], ["O", 0.431, 0.5763, 0.7693], ["O", 0.2478, 0.1697, 0.4796], ["La", 0.1612, 0.9593, 0.5518], ["O", 0.8242, 0.3896, 0.3302], ["La", 0.5171, 0.1848, 0.5296], ["O", 0.8243, 0.7406, 0.7641], ["O", 0.015, 0.2576, 0.6945], ["Si", 0.0866, 0.0482, 0.332], ["O", 0.9447, 0.6463, 0.45], ["O", 0.8326, 0.6942, 0.6624], ["Si", 0.3418, 0.0038, 0.8245], ["Si", 0.4898, 0.0758, 0.2979], ["O", 0.6384, 0.155, 0.3164], ["O", 0.6328, 0.6837, 0.8299], ["O", 0.8742, 0.7319, 0.2898], ["Si", 0.2887, 0.7947, 0.6205], ["Si", 0.7811, 0.807, 0.4207], ["La", 0.427, 0.5903, 0.4059], ["Si", 0.8927, 0.5825, 0.8432], ["Si", 0.3742, 0.0637, 0.6507], ["O", 0.8368, 0.1449, 0.4962], ["O", 0.3868, 0.5415, 0.8601], ["Si", 0.3557, 0.1918, 0.7424], ["O", 0.5035, 0.2918, 0.7322], ["La", 0.2766, 0.0114, 0.4219], ["O", 0.3328, 0.4183, 0.4629], ["O", 0.1861, 0.1938, 0.3158], ["Si", 0.5496, 0.3101, 0.6745], ["Si", 0.0609, 0.3932, 0.7209], ["Si", 0.0482, 0.1676, 0.5727], ["O", 0.7549, 0.2814, 0.2392], ["O", 0.9408, 0.0171, 0.6747], ["O", 0.0428, 0.6652, 0.8337], ["O", 0.2333, 0.7996, 0.5693], ["O", 0.5652, 0.7192, 0.5791], ["O", 0.9015, 0.7945, 0.3944], ["La", 0.8808, 0.6058, 0.354], ["Si", 0.9517, 0.7785, 0.4508], ["La", 0.6331, 0.5434, 0.6022], ["O", 0.251, 0.804, 0.4224], ["O", 0.8752, 0.2132, 0.3087], ["O", 0.336, 0.7193, 0.3522], ["O", 0.0337, 0.3778, 0.7795], ["La", 0.7343, 0.9987, 0.5547], ["O", 0.0853, 0.4816, 0.5934], ["O", 0.0963, 0.2713, 0.5296], ["O", 0.5639, 0.8906, 0.3076], ["La", 0.99, 0.8836, 0.7067], ["H", 0.4935, 0.9618, 0.2378], ["H", 0.3689, 0.172, 0.2988], ["H", 0.9778, 0.9965, 0.2142], ["H", 0.8229, 0.3196, 0.2159], ["H", 0.9078, 0.5219, 0.9204], ["H", 0.3098, 0.1991, 0.8667], ["H", 0.3657, 0.0322, 0.907], ["H", 0.3472, 0.3283, 0.8907]]}, "structure_after_r2scan": {"lattice_angstrom": [[12.271, 0.0, 0.0], [-6.135, 10.627, 0.0], [0.0, 0.0, 27.147]], "sites_fractional": [["Mo", 0.169, 0.6368, 0.057], ["Te", 0.8487, 0.316, 0.9955], ["Te", 0.8502, 0.3176, 0.1152], ["Mo", 0.3497, 0.9998, 0.0572], ["Te", 0.0198, 0.6561, 0.9897], ["Te", 0.0153, 0.6506, 0.1259], ["Mo", 0.1682, 0.1368, 0.057], ["Te", 0.8489, 0.8176, 0.9956], ["Te", 0.8442, 0.8144, 0.1157], ["Mo", 0.3498, 0.5023, 0.0556], ["Te", 0.0175, 0.1509, 0.9871], ["Te", 0.0158, 0.1521, 0.1249], ["Mo", 0.5334, 0.8186, 0.0561], ["Te", 0.1825, 0.4862, 0.9867], ["Te", 0.1833, 0.4843, 0.1253], ["Mo", 0.5329, 0.3178, 0.0557], ["Te", 0.1816, 0.9846, 0.9892], ["Te", 0.1827, 0.9852, 0.1266], ["Mo", 0.665, 0.6337, 0.0549], ["Te", 0.35, 0.3189, 0.9966], ["Te", 0.3517, 0.3203, 0.1163], ["Mo", 0.849, 0.9999, 0.056], ["Te", 0.5161, 0.6526, 0.9859], ["Te", 0.5166, 0.6509, 0.1249], ["Mo", 0.6666, 0.1342, 0.0561], ["Te", 0.3509, 0.8189, 0.9965], ["Te", 0.3515, 0.8182, 0.1173], ["Mo", 0.8492, 0.4999, 0.0558], ["Te", 0.5148, 0.1493, 0.9872], ["Te", 0.5174, 0.1526, 0.1255], ["Mo", 0.0301, 0.8189, 0.0576], ["Te", 0.6828, 0.4836, 0.9862], ["Te", 0.6828, 0.4845, 0.1248], ["Mo", 0.0326, 0.3183, 0.0556], ["Te", 0.6834, 0.9845, 0.9867], ["Te", 0.6836, 0.9849, 0.1256], ["La", 0.252, 0.391, 0.8025], ["O", 0.9517, 0.5852, 0.6319], ["La", 0.748, 0.028, 0.3532], ["O", 0.5877, 0.5984, 0.5109], ["La", 0.6228, 0.2781, 0.3964], ["O", 0.8004, 0.217, 0.4054], ["O", 0.0461, 0.8342, 0.6261], ["O", 0.2141, 0.5824, 0.4249], ["O", 0.8464, 0.6657, 0.5665], ["O", 0.7692, 0.0861, 0.6844], ["O", 0.474, 0.7643, 0.8151], ["O", 0.4729, 0.0306, 0.2419], ["O", 0.3133, 0.9891, 0.5016], ["La", 0.3739, 0.6929, 0.7213], ["O", 0.8349, 0.4854, 0.8019], ["Si", 0.2209, 0.3007, 0.3616], ["O", 0.1516, 0.1904, 0.6133], ["O", 0.8159, 0.0225, 0.7706], ["O", 0.0787, 0.6174, 0.3594], ["Si", 0.3543, 0.3118, 0.4524], ["Si", 0.5422, 0.9157, 0.8119], ["La", 0.0185, 0.396, 0.3748], ["O", 0.9031, 0.1453, 0.8553], ["O", 0.9269, 0.99, 0.3134], ["Si", 0.8148, 0.0107, 0.8311], ["Si", 0.9442, 0.8849, 0.2765], ["Si", 0.456, 0.8714, 0.3497], ["O", 0.3298, 0.5203, 0.5857], ["O", 0.2867, 0.0181, 0.8726], ["O", 0.922, 0.1546, 0.6082], ["O", 0.0968, 0.9583, 0.2923], ["O", 0.331, 0.2849, 0.3908], ["O", 0.4119, 0.6707, 0.4959], ["La", 0.1812, 0.4811, 0.5141], ["La", 0.7277, 0.5234, 0.4848], ["O", 0.6218, 0.4005, 0.5547], ["O", 0.8239, 0.9623, 0.4181], ["La", 0.2814, 0.3639, 0.654], ["O", 0.6387, 0.8497, 0.499], ["O", 0.3388, 0.9163, 0.6555], ["O", 0.5635, 0.0347, 0.5408], ["Si", 0.7849, 0.2776, 0.2951], ["Si", 0.922, 0.6984, 0.617], ["O", 0.9792, 0.3815, 0.4606], ["Si", 0.4892, 0.6366, 0.8216], ["O", 0.0649, 0.9116, 0.4682], ["O", 0.3724, 0.1258, 0.7921], ["Si", 0.1329, 0.7333, 0.7806], ["La", 0.0231, 0.1072, 0.461], ["O", 0.9864, 0.0307, 0.546], ["O", 0.5189, 0.1658, 0.6538], ["O", 0.8156, 0.7734, 0.4729], ["O", 0.2831, 0.2627, 0.7472], ["O", 0.3269, 0.0851, 0.5965], ["La", 0.8365, 0.5386, 0.7185], ["Si", 0.5514, 0.7059, 0.5168], ["O", 0.271, 0.4448, 0.348], ["O", 0.0927, 0.2563, 0.3945], ["O", 0.2216, 0.6747, 0.7726], ["O", 0.0384, 0.7142, 0.736], ["O", 0.8408, 0.8957, 0.8431], ["O", 0.1879, 0.6729, 0.6577], ["La", 0.4319, 0.8902, 0.4819], ["O", 0.1034, 0.0414, 0.3861], ["O", 0.6677, 0.9757, 0.8455], ["O", 0.5253, 0.8938, 0.4021], ["Si", 0.4327, 0.6484, 0.6115], ["O", 0.4614, 0.6043, 0.6635], ["O", 0.7128, 0.4901, 0.3991], ["O", 0.7324, 0.3104, 0.4776], ["O", 0.4042, 0.7622, 0.6248], ["O", 0.4472, 0.9655, 0.8272], ["O", 0.9276, 0.9226, 0.2201], ["O", 0.2132, 0.464, 0.7167], ["O", 0.5808, 0.9504, 0.7528], ["O", 0.496, 0.3375, 0.4611], ["O", 0.3005, 0.0871, 0.6973], ["O", 0.8374, 0.675, 0.8575], ["O", 0.6908, 0.4148, 0.6625], ["O", 0.8932, 0.4952, 0.8885], ["O", 0.489, 0.1058, 0.4389], ["Si", 0.0586, 0.5453, 0.6388], ["Si", 0.7277, 0.0689, 0.7421], ["O", 0.4101, 0.9779, 0.3386], ["O", 0.4515, 0.1939, 0.304], ["O", 0.744, 0.1944, 0.7674], ["O", 0.0005, 0.4628, 0.692], ["La", 0.8598, 0.302, 0.8323], ["O", 0.2191, 0.8877, 0.7874], ["O", 0.2723, 0.2513, 0.8677], ["Si", 0.8334, 0.2643, 0.4639], ["Si", 0.2091, 0.6888, 0.39], ["Si", 0.7881, 0.7512, 0.8218], ["O", 0.4609, 0.3523, 0.6428], ["O", 0.6388, 0.721, 0.3979], ["Si", 0.9145, 0.1254, 0.6675], ["O", 0.4344, 0.5692, 0.7684], ["O", 0.2515, 0.1781, 0.4771], ["La", 0.1504, 0.9461, 0.5509], ["O", 0.8254, 0.3995, 0.329], ["La", 0.5043, 0.1899, 0.5259], ["O", 0.834, 0.7484, 0.7669], ["O", 0.0156, 0.2552, 0.6957], ["Si", 0.08, 0.0551, 0.3299], ["O", 0.9445, 0.6565, 0.4473], ["O", 0.83, 0.6895, 0.6634], ["Si", 0.3327, 0.9947, 0.8191], ["Si", 0.4909, 0.0854, 0.2973], ["O", 0.6396, 0.1664, 0.3153], ["O", 0.6359, 0.6813, 0.8296], ["O", 0.8685, 0.74, 0.2867], ["Si", 0.2852, 0.7896, 0.6209], ["Si", 0.7736, 0.8129, 0.4198], ["La", 0.4171, 0.5979, 0.4051], ["Si", 0.9033, 0.5926, 0.8436], ["Si", 0.3685, 0.0609, 0.6486], ["O", 0.8321, 0.1519, 0.4958], ["O", 0.3901, 0.5353, 0.8592], ["Si", 0.3641, 0.193, 0.7419], ["O", 0.5106, 0.2925, 0.7289], ["La", 0.2733, 0.0206, 0.4206], ["O", 0.3249, 0.425, 0.462], ["O", 0.1749, 0.2019, 0.3141], ["Si", 0.5491, 0.3072, 0.6701], ["Si", 0.0609, 0.3904, 0.7223], ["Si", 0.0441, 0.1648, 0.5742], ["O", 0.7607, 0.2982, 0.2378], ["O", 0.9398, 0.014, 0.6795], ["O", 0.0518, 0.6838, 0.8323], ["O", 0.237, 0.7912, 0.5676], ["O", 0.562, 0.7229, 0.5792], ["O", 0.8933, 0.801, 0.3921], ["La", 0.8783, 0.6138, 0.3513], ["Si", 0.9467, 0.7863, 0.4479], ["La", 0.6293, 0.5458, 0.6007], ["O", 0.2455, 0.8154, 0.4196], ["O", 0.8759, 0.2222, 0.3067], ["O", 0.3314, 0.7294, 0.3508], ["O", 0.0345, 0.3733, 0.7811], ["La", 0.726, 0.0096, 0.5547], ["O", 0.0819, 0.476, 0.5952], ["O", 0.0903, 0.2699, 0.5315], ["O", 0.56, 0.9011, 0.308], ["La", 0.9954, 0.8801, 0.7073], ["H", 0.4897, 0.9612, 0.2417], ["H", 0.3698, 0.1813, 0.2953], ["H", 0.9608, 0.0119, 0.2162], ["H", 0.8185, 0.3017, 0.213], ["H", 0.9402, 0.5334, 0.9185], ["H", 0.2765, 0.174, 0.8692], ["H", 0.2827, 0.9667, 0.9003], ["H", 0.3165, 0.2992, 0.8968]]}, "definitions": "The barrier for holes is the channel's valence edge less the insulator's, and that for electrons is the insulator's conduction edge less the channel's. By our own rule, the glass's valence edge passes over one filled level for every 20 anions, which in oxides usually puts it 0.2 to 0.7 eV under the highest, and with nitrogen can put it further. Its conduction edge passes over up to as many empty levels that are spread over fewer than ten atoms.", "run_times": ["r²SCAN and HSE06 on the channel in our DFT code, 2 runs (3 to 12 atoms): 17 to 235 s each on 16 vCPUs (AMD EPYC, Intel Xeon).", "melt, quench and vibrations of the glass with PET-MAD, 6 runs (112 atoms): 1,949 to 2,708 s each on 4 vCPUs (AMD EPYC).", "r²SCAN relaxation of the glass in our DFT code, 6 runs (112 atoms): 209 to 543 s each on 16 vCPUs (AMD EPYC).", "levels of the glass in our DFT code, once with HSE06 and twice with dielectric-dependent PBE0, 6 runs (112 atoms): 307 to 638 s each on 16 vCPUs (AMD EPYC).", "melt and quench of the film with PET-MAD, 16 runs (152 atoms): 1,329 to 2,670 s each on 4 vCPUs (AMD EPYC, Intel Xeon).", "relaxation of the sheet on the film with PET-MAD and D3, 16 runs (188 atoms): 580 to 954 s each on 4 vCPUs (AMD EPYC).", "r²SCAN+rVV10 relaxation of the stack in our DFT code, 16 runs (188 atoms): 109 to 526 s each on 16 vCPUs (AMD EPYC, Intel Xeon)."]}